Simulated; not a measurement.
{"formula": "Rb2Zn(N3)4", "space_group": "Pca2_1", "property": "refractive index and optical absorption", "method": {"name": "r²SCAN by independent particles, moved to HSE06's gap, without excitons, local fields, phonons or spin–orbit coupling", "program": "dft", "known_error": "In our tests on 54 crystals with direct gaps over 1.2 eV, it missed the refractive index measured below the gap by 3% on average, while Abbe numbers were about a quarter too high, and absorption near the edge was often only half the measured."}, "notes": ["Local fields, which are strong in a molecule or a molecular ion, would lower the index most along its bonds, and can halve the birefringence.", "Coordinates of k are in the reciprocal axes of the conventional cell.", "The remaining notes are on the crystal's structure and ground state.", "r²SCAN makes azides too stable beside N₂. So an azide can seem stable though the real one would release energy by giving off N₂.", "The gap in r²SCAN is typically 20 to 30% too narrow, by our tests."], "values": {"refractive_index_at_long_wavelengths": 1.77, "electronic_permittivity": 3.13, "refractive_index_at_589_nm": 1.81, "refractive_index_at_589_nm_by_polarisation": {"along a": 1.6, "along b": 2.04, "along c": 1.76}, "birefringence_at_long_wavelengths": 0.409, "birefringence_at_589_nm": 0.446, "abbe_number": 26, "onset_of_direct_absorption_at_1_per_μm_eV": 5.27, "onset_above_band_gap_eV": 0.01, "onset_of_direct_absorption_at_10_per_μm_eV": 5.48, "direct_absorption_at_589_nm_per_μm": 0, "efficiency_of_an_ideal_solar_cell_0.5_μm_thick_by_direct_absorption_percent": 0.0}, "structure": {"cell": {"a": 20.618, "b": 6.642, "c": 7.277}, "sites": [["Rb", "4a", 0.014, 0.1788, 0], ["Rb", "4a", 0.1959, 0.1811, 0.2398], ["Zn", "4a", 0.1294, 0.5581, 0.7659], ["N", "4a", 0.0493, 0.4396, 0.6534], ["N", "4a", 0.0553, 0.2232, 0.3989], ["N", "4a", 0.0533, 0.3304, 0.524], ["N", "4a", 0.0933, 0.8186, 0.2004], ["N", "4a", 0.1047, 0.8574, 0.736], ["N", "4a", 0.1077, 0.6762, 0.1189], ["N", "4a", 0.1227, 0.5275, 0.0371], ["N", "4a", 0.1338, 0.005, 0.7756], ["N", "4a", 0.1596, 0.1547, 0.8148], ["N", "4a", 0.2062, 0.5287, 0.6043], ["N", "4a", 0.2272, 0.6831, 0.5436], ["N", "4a", 0.2514, 0.8291, 0.983]], "relaxed_in": "r²SCAN", "starting_structure": "a calculated one from the Materials Project"}, "ground_state": {"method": "r²SCAN", "program": "dft", "energy_above_hull_meV_per_atom": 173, "magnetic_order": "none"}, "notes_on_the_results": {"notes": ["Every transition is moved up by 0.96 eV, which makes the least direct gap 5.27 eV, as in HSE06. That is also its band gap.", "The transition across r²SCAN's least direct gap, at the zone-boundary point k = (0, 0.5, 0), is weak: its Kane energy 2|p|²/m is 0.13 eV, as a mean over polarisations (0.01 along a, 0.18 along b and 0.20 along c). Several states lie at each end, and the Kane energy is summed over those at one end. The first transition at that point whose mean Kane energy is 1 eV or more lies 0.84 eV higher.", "Some polarisation reaches 1 per μm at 5.27 eV, and at 5.37 eV all of them do, a spread of 0.10 eV. By axis, it is first reached at 5.37 eV along a, 5.29 eV along b and 5.27 eV along c.", "Up to 12 eV, the mean ε₂, smoothed by 0.1 eV, has a peak of 9.1 at 6.9 eV.", "The onsets share the error of HSE06's gap. In our tests on crystals other than halides to which it gave 4 to 6 eV, HSE06 missed 14 measured band gaps by 0.4 eV on average, nearly always too narrow, and 28 edges of absorption by as much, either way."]}, "run_times": {"this_property": ["HSE06 single point with band energies (60 atoms, 9 k-points, bands at 8 k-points): 73 s on 32 vCPUs (AMD EPYC).", "r²SCAN single point with independent-particle optics (60 atoms, 18 k-points, 381 bands, k·p interpolation between the k-points): 82 s on 16 vCPUs (AMD EPYC).", "r²SCAN single point with independent-particle optics (60 atoms, 18 k-points, 1 k-point for the optics, 110 empty bands): 58 s on 16 vCPUs (AMD EPYC).", "Together these used 76 vCPU-minutes."]}}